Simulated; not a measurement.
{"formula": "LaAu12Al6", "space_group": "R-3m", "property": "orbital make-up of the electronic states", "method": {"name": "r²SCAN, with Löwdin's projections of the states", "program": "our DFT code", "known_error": "In our tests on 61 crystals, our DFT code and VASP agreed within 0.05 eV on a centre and 1 point on a share nine times in ten, but another choice of orbitals often changes a share by 10 to 60% of itself, and typically moves a centre by 0.1 eV, or by 0.3 for an early metal's d and 0.7 for a metal's p."}, "notes": ["Our DFT code projects the states on free atoms' orbitals, made orthogonal by Löwdin's method, and our own script averages over energy, so counts and shares are approximate.", "A shell's centre is the mean energy of the middle 80% of its filled states, over all its element's atoms, and its marks are the means around their 10% and 90% points. Its count includes its share of the bonds, so a formally empty shell has one too.", "Energies are from the Fermi level, and states are counted down to −12 eV, or −17 for La 5d and Al 3p. A shell may have gaps between its marks, so its centre is a mean and needn't be a level. Weight in a distant band can pull a mark far out, and the centre too.", "Densities of states are of both spins, and are converged to about 5%, except beside narrow peaks and in dips. Those at the Fermi level are averaged over about 0.1 eV, so beside a steep edge they take in its tail.", "The rest of the states lies in shells that aren't named, such as most elements' outer s, or in no orbital, as between the atoms. Most metals' empty p shells aren't projected on, so their neighbours' counts and shares take in part of that weight.", "The d shell of La is wide enough to take in part of the neighbours' states, so its weight in the filled states and at the Fermi level can be too high.", "The f shell of La is empty in the free atom, so its count is mixed in from other states, and its weight in the filled states and at the Fermi level depends much on the projection.", "These states are calculated without spin–orbit coupling, which would split Au 5d."], "structure": {"cell": {"a": 11.802, "c": 8.811}, "sites": [["La", "3a", 0, 0, 0], ["Au", "18g", 0.3809, 0, 0.5], ["Au", "18h", 0.0843, 0.9157, 0.3006], ["Al", "18h", 0.1375, 0.8625, 0.5843]], "relaxed_in": "r²SCAN", "starting_structure": "a calculated one from the Alexandria database"}, "values": {"filled_shells": {"La 5d": {"electrons_per_atom": 2.2, "centre_eV": -2.72, "lower_mark_eV": -6.6, "upper_mark_eV": -0.4}, "La 4f": {"electrons_per_atom": 0.2, "centre_eV": -2.65, "lower_mark_eV": -5.9, "upper_mark_eV": -0.2}, "Au 5d": {"electrons_per_atom": 9.6, "centre_eV": -5.26, "lower_mark_eV": -6.9, "upper_mark_eV": -3.6}, "Al 3p": {"electrons_per_atom": 2.4, "centre_eV": -4.28, "lower_mark_eV": -8.0, "upper_mark_eV": -0.7}}, "states_at_the_fermi_level_per_eV_per_atom": 0.24, "mean_states_per_eV_per_atom_in_ranges_from_the_fermi_level": {"−1.5 to 0 eV": 0.33, "−0.3 to 0 eV": 0.24, "0 to 0.3 eV": 0.29, "0 to 1.5 eV": 0.48}, "shares_at_the_fermi_level_percent": {"Al 3p": 37, "Au 5d": 19, "La 5d": 10, "La 4f": 2, "the rest": 32}, "states_at_the_fermi_level_per_eV_per_atom_of_its_element": {"La 5d": 0.46, "La 4f": 0.094, "Au 5d": 0.07, "Al 3p": 0.28}}, "ground_state": {"method": "r²SCAN", "program": "our DFT code", "energy_above_hull_meV_per_atom": 73, "magnetic_order": "none"}, "notes_on_the_results": {"notes": ["Within 1.5 eV of the Fermi level the density of states, per eV and atom and averaged over about 0.1 eV, is highest (1.82) at the upper end of that range. Within 1.5 eV of the Fermi level it is lowest (0.23) at −0.05 eV."]}, "run_times": {"this_property": ["Our DFT code, r²SCAN single point with density of states (19 atoms, 6×6×6 k-mesh, 10×10×10 k-mesh for the density of states): 66 s on 16 vCPUs (Intel Xeon)."]}}